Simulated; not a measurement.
{"formula": "Fe2Pd6Zn", "space_group": "Fmmm", "property": "altermagnetism and spin splitting", "method": {"name": "r²SCAN", "program": "dft", "known_error": "Its classing of a given order agreed with a second analysis for all 137 antiferromagnets in our tests, so it is as sure as the calculated order and structure."}, "notes": ["The remaining notes are on the crystal's structure and ground state.", "r²SCAN puts the magnetic metals Cr, Fe and Co too low in energy beside many of their compounds, so one that has been made can seem unstable, most of all where that element is among its competing phases.", "r²SCAN can give a metal moments that are too large, or that the real one lacks, and can choose the wrong order."], "values": {"is_altermagnet": false, "largest_spin_moment_within_a_sphere_μB": 3.47}, "structure": {"cell": {"a": 4.086, "b": 10.292, "c": 12.25}, "sites": [["Fe", "8i", 0, 0, 0.3356], ["Pd", "8h", 0, 0.3438, 0], ["Pd", "16m", 0, 0.1534, 0.168], ["Zn", "4a", 0, 0, 0]], "relaxed_in": "r²SCAN", "starting_structure": "a calculated one from the Alexandria database"}, "ground_state": {"method": "r²SCAN", "program": "dft", "energy_above_hull_meV_per_atom": 16, "magnetic_order": "antiferromagnetic"}, "notes_on_the_results": {"notes": ["In the calculated order, spins are parallel out to 2.93 Å, and opposed in all of the Fe–Fe pairs at 4.03 Å and in none at 4.09 Å. The real crystal's pattern can be another.", "It isn't an altermagnet, since a translation takes one spin's atoms to the other's, which makes the two spins' bands the same at every k-point. None of the orders that were searched is one."]}}